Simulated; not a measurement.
{"formula": "Rb4AcNp3O12", "space_group": "C2/m", "property": "relaxed structure and formation energy", "method": {"name": "r²SCAN+U (U = 1 eV on Np)", "program": "dft", "known_error": "On 18 oxides and halides of Np and Pu in our tests, each left out of the fit of its elements' energies, it missed measured formation enthalpies by 0.04 eV per atom on average, but, partly against estimated enthalpies, it put some halides 0.05 to 0.27 too low."}, "notes": ["A learned potential took the relaxation's first steps, and DFT finished it. No distortion of lower symmetry was looked for, except any that an order of spins or orbitals brings, so the crystal may be unstable against one.", "The values with spin–orbit coupling rest on a further run, with no atom moved and the spins started along c. All the others leave it out.", "The hull is built from a list of measured and predicted phases of these elements, in the same method. Most of those were relaxed by a learned potential and then loosely by DFT, which in a few left the potential's cell as it was.", "The energies of the metals with a U, and of O₂, F₂ and Cl₂, each have a shift that is fitted to measured formation enthalpies.", "A label such as Rb1 counts that element's sites, in the structure's order.", "The formation energy is relative to bcc Rb, fcc Ac, Np's fitted energy and O₂'s fitted energy.", "Our list of phases has no other structure of this formula, so none was compared.", "The moments on neptunium are the spins alone, without the orbital moment, which opposes the spin and is usually as large or larger. The real moments on neptunium, and their order, may be quite different, or they may vanish.", "Actinium and neptunium have no stable isotopes, so this crystal is radioactive.", "The formation energy isn't corrected for spin–orbit coupling.", "In our tests on NpO₂ and PuO₂, the gap in r²SCAN+U was 0.9 to 1.4 eV too narrow (against the measured gaps in McCleskey et al., J. Appl. Phys. 113, 013515, 2013).", "With spin–orbit coupling a gap in r²SCAN+U is usually too narrow, so it needn't be nearer the real one than the gap without.", "r²SCAN+U can choose the wrong magnetic order, or give one to a crystal that really has none.", "With a U, an order of the f orbitals can distort a crystal far more than it really does."], "caution": "Some of these results are doubtful; see the notes after them.", "values": {"formation_energy_eV_per_atom": -2.903, "energy_above_hull_meV_per_atom": 29, "band_gap_eV": 1.79, "density_g_per_cm3": 7.17, "volume_Å3_per_atom": 17.05, "magnetic_order": "antiferromagnetic", "kind_of_order_is_decided_in_this_method": true, "net_moment_μB_per_formula_unit": 0.0, "band_gap_with_spin_orbit_eV": 1.37, "dimensions_of_bonding": 3, "is_polar": false, "nearest_neighbours_Å": {"Np–O": 1.94, "Ac–O": 2.43, "Rb–O": 3.11}, "neighbours": {"Rb1, Rb2 and Rb3": "12 O at 3.11 to 3.14 Å [RbO₁₂ cuboctahedron]", "Ac": "6 O (4 at 2.43 and 2 at 2.45 Å) [AcO₆ octahedron]", "Np1": "6 O (2 at 1.94 and 4 at 2.31 Å, the nearest two 180° apart) [NpO₆ octahedron, uneven bonds]", "Np2": "6 O (2 at 1.98, 2 at 2.10 and 2 at 2.20 Å) [NpO₆ octahedron, uneven bonds]", "O1 and O3": "2 Np at 2.10 to 2.31 Å (180° apart) and 4 Rb at 3.11 to 3.12 Å", "O2 and O4": "1 Np at 1.94 to 1.98 Å, 1 Ac at 2.43 to 2.45 Å and 4 Rb at 3.11 to 3.14 Å"}, "shortest_distances_of_other_pairs_Å": {"Rb–Ac": 3.81, "Rb–Np": 3.81}, "lowest_mixture_of_other_formulas": [{"formula": "Rb2NpO4", "space_group": "I4/mmm", "share_of_atoms": 0.7, "formation_energy_eV_per_atom": -2.655, "structure_is_from": "the Materials Project"}, {"formula": "AcNpO4", "space_group": "C2/c", "share_of_atoms": 0.3, "formation_energy_eV_per_atom": -3.576, "structure_is_from": "our own calculations"}], "energy_above_that_mixture_meV_per_atom": 29}, "structure": {"cell": {"a": 8.788, "b": 12.458, "c": 7.615, "beta": 125.11}, "sites": [["Rb", "2a", 0, 0, 0], ["Rb", "2b", 0, 0.5, 0], ["Rb", "4f", 0.25, 0.25, 0.5], ["Ac", "2c", 0, 0, 0.5], ["Np", "2d", 0, 0.5, 0.5], ["Np", "4e", 0.25, 0.25, 0], ["O", "4g", 0, 0.2499, 0], ["O", "4i", 0.2775, 0, 0.4967], ["O", "8j", 0.1311, 0.3691, 0.7619], ["O", "8j", 0.1382, 0.1378, 0.7755]], "relaxed_in": "r²SCAN+U (U = 1 eV on Np)", "before_relaxation": {"source": "a calculated one from the Alexandria database", "space_group": "Im-3m", "cell": {"a": 8.848}, "sites": [["Rb", "8c", 0.25, 0.25, 0.25], ["Ac", "2a", 0, 0, 0], ["Np", "6b", 0, 0.5, 0.5], ["O", "12d", 0.25, 0, 0.5], ["O", "12e", 0.2764, 0, 0]]}}, "notes_on_the_results": {"notes": ["The crystal's structure is within 0.1 Å of space group I4/mmm.", "The crystal's relaxation began in space group Im-3m with 20 atoms in the primitive cell, and didn't keep that symmetry.", "Through its 6 O, Ac shares corners with 6 Np. Through its 6 O, each Np shares corners with 2 Ac and 4 Np (Np–O–Np 180°). That count leaves out Rb.", "Occupations of the f shells' natural orbitals, out of 1 for each spin, with U = 1 eV on Np: Np2, majority 1.00, 0.45, 0.35, 0.29, 0.15, 0.13, 0.12 and minority 0.34, 0.25, 0.19, 0.14, 0.13, 0.11, 0.00; Np1, majority 0.99, 0.98, 0.46, 0.18 × 2, 0.08, 0.07 and minority 0.32, 0.15 × 2, 0.07 × 2, 0.04, 0.00. These 5f orbitals are found without spin–orbit coupling, which would mix them, so the real states are combinations of them.", "The electrons with a U may settle in several states, and this is the lowest that a search found in this cell. The orbitals with a U have less symmetry than the starting structure, and the atoms were free to follow.", "Whether the band gap is direct is left open, since the calculated cell, of 40 atoms, is nearly 8 copies of a smaller one, whose bands it folds together.", "Its band edges weren't searched for again with spin–orbit coupling, so its gap with that may be too wide."]}, "run_times": {"relaxation_and_ground_state": ["The learned potential PET-OMat, first guess at the structure, which DFT may not use (20 atoms): 9 s on 4 vCPUs (Intel Xeon).", "r²SCAN+U single point, 7 runs (20 atoms): from 35 s (5×5×5 k-mesh, light settings) to 4.7 min (3×3×3 k-mesh, spin-polarised) on 4 vCPUs (Intel Xeon), summing to 9.8 min.", "r²SCAN+U single point, 33 runs (spin-polarised): from 11 s (20 atoms, 3×3×3 k-mesh, light settings) to 2.3 min (40 atoms, 54 k-points, light settings) on 16 vCPUs, summing to 22 min.", "r²SCAN+U search for the lowest filling of the orbitals, 3 runs (spin-polarised, light settings): from 63 s (40 atoms, 4 k-points) to 11 min (20 atoms, 8 k-points) on 4 vCPUs (Intel Xeon), summing to 21 min.", "r²SCAN+U relaxation, 13 runs (spin-polarised): from 56 s (20 atoms, 5×5×5 k-mesh, 6 steps) to 20 min (40 atoms, 75 k-points, 4 steps) on 16 vCPUs, summing to 70 min.", "r²SCAN+U single point with band energies, 3 runs (40 atoms, spin-polarised): from 45 s (12 k-points, bands at 9 k-points) to 3.3 min (54 k-points, bands at 48 k-points) on 16 vCPUs (Intel Xeon), summing to 5.3 min.", "r²SCAN+U+SOC single point with band energies (40 atoms, 12 k-points, bands at 9 k-points): 18 min on 16 vCPUs (Intel Xeon).", "Together these used 33 vCPU-hours."]}}